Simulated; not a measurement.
{"step": "CHCHC(CC)CHCHCC* → CCHC(CC)CHCHCC* + H*", "face": "Ru(0001)", "about": "Part of a network of reactions for the thermal atomic layer deposition of Ru on itself. The slab was cut from the crystal at rev-vdW-DF2's lattice (a = 2.711, c = 4.276 Å), and is 6.4 Å thick, with its lowest 50% of atoms held. In rev-vdW-DF2's tests of this slab with Cl, CO and an adatom, a finer k-mesh than the energies' moved an energy of adsorption by up to 0.01 eV (0.5%), a wider cell (where the site was the same) by 0.01 eV (0.6%), and more held layers by 0.07 eV (3.3%), where the percentages are of those energies' mean size.", "method": "Plane-wave PAW DFT in our DFT code. rev-vdW-DF2 made the structures and vibrations, from starts that learned potentials proposed, and r²SCAN+rVV10, optB88-vdW and RPBE are single points on those structures. optB88-vdW is close kin to rev-vdW-DF2, so their agreement shows little, and RPBE has no dispersion, so it binds large fragments too weakly. A star marks what is adsorbed. Each fragment is alone in its cell on a clean face, where a film that grows is crowded and rough. Energies are electronic, with no zero-point energy unless they say so. The slab is Ru64, with its lowest 32 atoms held, in a cell of 1.02 nm² by 25 Å, with a dipole correction. Its k-mesh is 2×2 shifted for structures and 3×3 shifted for energies, which are extrapolated from a Gaussian smearing of 0.2 eV. Each energy had a search for lower electronic states. rev-vdW-DF2's also tested for a magnet, and the other methods have spin only where it found one. Wavenumbers are with the slab held still, so by the reduced mass the stretch of a bond to one of its atoms is too low, by up to about half where that atom is much the lighter. Reactants and products are each at their lowest found, and apart, from runs that aren't among those timed here. Atoms count as bonded within 1.22 times the sum of their covalent radii plus 0.1 Å, and hollows of different stacking aren't told apart.", "search": "The learned potential PET-MAD began 18 scans and 40 guesses with the bonds half made, and refined the lowest, which it also tried at 24 other places. Another learned potential climbed from 32 copies of the lowest tops. DFT tried 4 of the lowest paths, and a lower one may exist. Moves between sites and conformers are taken to be faster than the step. One calculator jumped between all these structures, which is the likely cause of any warning on its trajectory's energy.", "known_errors": ["Against 15 barriers of small molecules on Ru, Rh, Ir and NiAl, derived from measurements (three are those of functionals that match molecular beams, one of them RPBE), the mean absolute error was 0.41 eV (46% of the mean size) in rev-vdW-DF2, 0.50 (55%) in r²SCAN+rVV10, 0.35 (39%) in optB88-vdW and 0.16 (18%) in RPBE. On average rev-vdW-DF2 put the 7 from the gas 0.56 eV (77%) too low, the 5 splittings on the surface 0.29 eV (31%) too low and the 3 recombinations 0.28 eV (22%) too high. In rev-vdW-DF2, 29 differences between them of over 0.2 eV (0.87 on average) were 58% off, and 86% had the right sign. So rev-vdW-DF2 missed our pass mark (0.2 eV and 25%, with differences under 50% off and 85% right in sign). RPBE met it. Trends between faces are barely tested. No measured case had a halogen, a precursor or a large ligand, or was on Mo or a silicide.", "A random 162 steps were searched again on PET-MAD alone, about three times as hard and from another seed. In rev-vdW-DF2 its top was over 0.1 eV lower (about 14% of a typical barrier) in 24, and that much higher in 11. Only 10 of the lower ones were converged saddles that lead to the products, and those were at most 0.5 eV lower.", "As a test of the program alone, VASP made r²SCAN+rVV10 single points on the same structures for 1099 steps of smaller fragments without spin. Its barriers differed from our DFT code's by a mean 0.004 eV (0.6% of their mean size), and by at most 0.03."], "outcome": "The top is a saddle that was converged on DFT's forces, with a negative curvature along its mode. DFT relaxations from its two sides gave the structures before and after it. Those could stop at 0.05 eV/Å, so either may be a shelf and no true minimum.", "reaction_energy_eV": {"rev-vdW-DF2": -0.31, "r²SCAN+rVV10": -0.39, "optB88-vdW": -0.29, "RPBE": -0.28, "range": "0.11 eV, 35% of their mean size (0.10 eV without RPBE)", "signs": "agree"}, "in_rev-vdW-DF2": {"apart": {"CHCHC(CC)CHCHCC*": "C to 3 Ru (×4); C to 2 Ru; C to 1 Ru (×4)", "CCHC(CC)CHCHCC*": "C to 3 Ru (×5); C to 1 Ru (×4)", "H*": "H to 3 Ru"}, "along_the_path": {"before": {"eV_against_the_top_on_the_structures_mesh": -0.27, "parting_C12–H13_Å": 1.16, "bonded": "C to 3 Ru (×4); C to 2 Ru; C to 1 Ru; H to 1 Ru"}, "top": {"eV_against_the_top_on_the_structures_mesh": 0.0, "parting_C12–H13_Å": 1.61, "bonded": "C to 3 Ru (×4); C to 1 Ru (×2); C to 2 Ru; H to 1 Ru"}, "after": {"eV_against_the_top_on_the_structures_mesh": -0.52, "parting_C12–H13_Å": 3.08, "bonded": "C to 3 Ru (×5); C to 1 Ru (×2); H to 3 Ru"}}, "at_the_top": {"bonds_to_the_slab_Å": {"C1–Ru(s)": [1.96, 2.04, 2.08], "C2–Ru(s)": [2.17, 2.31, 2.34], "C7–Ru(s)": [2.53], "C8–Ru(s)": [2.03, 2.39], "C9–Ru(s)": [1.96, 2.11, 2.15], "C10–Ru(s)": [2.31], "C12–Ru(s)": [2.0, 2.08, 2.12], "H13–Ru(s)": [1.68]}, "own_bonds_Å": {"C1–C2": 1.41, "C2–C3": 1.45, "C3–C5": 1.35, "C5–C7": 1.47, "C7–C8": 1.42, "C8–C9": 1.37, "C7–C10": 1.43, "C10–C12": 1.43}, "bader_charge_e": -1.93, "bader_charges_e": {"C1": -0.53, "C2": -0.3, "C3": 0.03, "C5": -0.02, "C7": 0.02, "C8": -0.29, "C9": -0.45, "C10": -0.06, "C12": -0.42}, "work_function_eV": {"clean": 5.3, "with_it": 4.52}, "d_band_centre_of_the_bonded_atoms_when_clean_eV": -1.46, "largest_move_of_a_slab_atom_Å": 0.19, "wavenumbers_cm-1": "798i 145 184 212 241 261 296 333 340 346 397 404 415 473 481 489 541 566 592 633 715 760 824 860 921 943 1110 1176 1183 1241 1288 1351 1374 1485 1564 1799 3036 3041 3063", "structure_Å": "C1 0.00 0.00 1.23; C2 -0.16 -1.32 1.68; C3 -0.36 -1.73 3.06; H4 0.16 -1.14 3.82; C5 -1.23 -2.68 3.46; H6 -1.44 -2.81 4.52; C7 -1.97 -3.55 2.52; C8 -1.22 -4.43 1.70; C9 0.06 -4.78 1.34; C10 -3.38 -3.40 2.39; H11 -3.83 -2.61 3.00; C12 -4.20 -4.08 1.44; H13 -5.64 -3.43 1.74; Ru(s) -1.48 -0.84 0.03; Ru(s) -0.05 1.60 0.09; Ru(s) 1.40 -0.89 0.04; Ru(s) -0.05 -3.06 0.12; Ru(s) -2.80 -3.12 0.17; Ru(s) -1.46 -5.58 0.04; Ru(s) 1.35 -5.55 0.08; Ru(s) -4.17 -5.55 0.08; Ru(s) -5.52 -3.22 0.08"}}, "run_times": ["a search for a fragment's poses with the learned potential PET-MAD (77 atoms): 498 s on 16 vCPUs (AMD EPYC).", "a search for a step's saddles with the learned potential PET-MAD (77 atoms): 352 s on 16 vCPUs (AMD EPYC).", "rev-vdW-DF2 search for a saddle and its ends in our DFT code, with the learned potential PET-MAD choosing the steps, 2 runs (77 atoms): 321 to 709 s each on 16 vCPUs (AMD EPYC).", "rev-vdW-DF2 relaxation of a slab in our DFT code (64 atoms): 29 s on 16 vCPUs (AMD EPYC).", "rev-vdW-DF2 single point on a slab in our DFT code, with a search for lower electronic states, 3 runs (64 to 77 atoms): 18 to 389 s each on 16 vCPUs (AMD EPYC).", "r²SCAN+rVV10 single point on a slab in our DFT code, with a search for lower electronic states, 2 runs (64 to 77 atoms): 115 to 218 s each on 16 vCPUs (AMD EPYC).", "optB88-vdW single point on a slab in our DFT code, with a search for lower electronic states, 2 runs (64 to 77 atoms): 35 to 71 s each on 16 vCPUs (AMD EPYC).", "RPBE single point on a slab in our DFT code, with a search for lower electronic states, 2 runs (64 to 77 atoms): 31 to 51 s each on 16 vCPUs (AMD EPYC).", "searches for saddles and their ends with a learned potential, and not DFT (77 atoms): 19 s on one shared H100.", "rev-vdW-DF2 force constants of an adsorbate by finite differences in our DFT code, 3 runs (77 atoms): 379 to 549 s each on 16 vCPUs (AMD EPYC)."]}